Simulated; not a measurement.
{"formula": "Ba7Zr(BO3)6", "space_group": "R-3", "property": "point defect", "of": {"defect": "N on O's site", "site": ["O", "18f", 0.0382, 0.1495, 0.3839]}, "method": {"name": "DD-RSH-CAM supercell at one k-point, with the atoms held where r²SCAN left them after a search in PBEsol, and corrected for its size", "program": "VASP 6.6.1, with our DFT code for the band gap and the permittivities, and pydefect 0.10.1 for the correction", "known_error": "Four deep acceptors' levels were 0.4 to 1.2 eV deeper than measured."}, "notes": ["VASP then ran DD-RSH-CAM on three of the defect's structures and on the perfect cell, with the atoms held. Those are the states that were stable in r²SCAN or might become so, and the hybrid hasn't tested any other charge. The valence-band top is the perfect cell's highest level, moved by r²SCAN's step from its k-point to the true top, and the gap of 7.8 eV is DD-RSH-CAM's by our DFT code. DD-RSH-CAM's share of exact exchange falls from 100% at short range to 32% at long range, which is the inverse of the crystal's electronic permittivity, and is half way between at 0.3 Å. Where a band edge is made of d levels whose shell isn't full, DD-RSH-CAM's gap can be far too wide: by 1 to 3 eV in the monoxides from MnO to NiO (Liu et al., 2020, J. Phys.: Condens. Matter 32, 015502). In our tests it is 0.7 eV too wide in TiO₂, whose shell is empty, and in LiCoO₂, whose cobalt has no moment, it is 6.5 eV where HSE06 gives 4.2.", "Only the nearest neighbours are listed, so longer bonds may be left out.", "The remaining notes are on the crystal's structure and ground state.", "The gap in r²SCAN is typically 20 to 30% too narrow, by our tests."], "caution": "Some of these results are doubtful; see the notes after them.", "values": {"host_band_gap_eV": 7.83, "stable_charges": [1, 0, -1], "transition_levels": [{"charges": "+1/0", "above_valence_band_eV": 2.03, "below_conduction_band_eV": 5.8}, {"charges": "0/-1", "above_valence_band_eV": 3.7, "below_conduction_band_eV": 4.13}]}, "structure": {"cell": {"a": 13.146, "c": 9.697}, "sites": [["Ba", "3a", 0, 0, 0], ["Ba", "18f", 0.0396, 0.4667, 0.309], ["Zr", "3b", 0, 0, 0.5], ["B", "18f", 0.0583, 0.1952, 0.248], ["O", "18f", -0.0032, 0.7459, 0.7961], ["O", "18f", 0.0382, 0.1495, 0.3839], ["O", "18f", 0.0443, 0.8656, 0.1677]], "relaxed_in": "r²SCAN", "starting_structure": "a guess, made by putting other elements into another crystal's structure, and relaxing or resizing it with learned potentials"}, "ground_state": {"method": "r²SCAN", "program": "our DFT code", "energy_above_hull_meV_per_atom": 0, "magnetic_order": "none"}, "notes_on_the_results": {"notes": ["Charges from +1 to −1 were calculated, in a supercell of 64 atoms whose images lie 10.0 Å apart. There, at one mean-value k-point, away from Γ, VASP relaxed eleven defect structures with PBEsol, and then, with r²SCAN, the best at each charge that the defect held. A relaxation stops, often at its first step in the second functional, once it is predicted to gain under 4 meV more in the first or 8 meV in the second, and that gain is counted. One that runs out of steps may have up to 50 meV left. The size correction (after Kumagai and Oba) uses a static permittivity of 12.1 to 12.5 by axis. Of three sites it is on the one that is lowest at a charge of −1, by 0.74 and 1.03 eV in PBEsol. Its other charges were started only there, and on another site its levels may differ.", "As the Fermi level rises through the gap, the defect's charge goes from +1 to 0, then −1. (+1/0) lies 2.03 eV above the valence-band top and 5.80 eV below the conduction-band bottom. (0/−1) lies 3.70 eV above the valence-band top and 4.13 eV below the conduction-band bottom.", "Counting from the valence-band top, the study from r²SCAN's energies, in HSE06's gap of 5.7 eV, has (+1/0) at 0.73 eV; (0/−1) at 2.13 eV. That puts (+1/0) 5.01 eV and (0/−1) 3.62 eV below HSE06's conduction-band bottom.", "At a charge of −1, it has 1 B at 1.45 Å and 1 Zr at 1.99 Å, where O had 1 B at 1.42 Å and 1 Zr at 2.10 Å. At a charge of 0, with one unpaired electron and 76% of the atoms' spin on one N, it has 1 B at 1.44 Å and 1 Zr at 2.18 Å, where O had 1 B at 1.42 Å and 1 Zr at 2.10 Å. At a charge of +1, it has 1 B at 1.40 Å, 1 O at 1.69 Å and 1 Zr at 2.28 Å, where O had 1 B at 1.42 Å and 1 Zr at 2.10 Å, and lies 0.3 Å off the site.", "At a charge of +1, DD-RSH-CAM leaves a force of 1.0 eV/Å, net of any in the perfect cell, on an atom, so that state might gain up to some tenths of an eV by relaxing.", "In the study in r²SCAN, the last hole at a charge of +1 is bound hardly more deeply, if at all, than one that traps itself in the perfect crystal, which gains 0.95 eV with its self-interaction avoided. So it may belong or pass to the host, and that charge may not be stable."]}, "run_times": {"this_property": ["Our DFT code, r²SCAN DFPT permittivity and Born charges with their ground state (32 atoms, 3×3×3 k-mesh, further k-points of its own for the field's response): 20 s on 16 vCPUs (AMD EPYC).", "Our DFT code, RPA@r²SCAN dielectric matrix at one q-point with its ground state (32 atoms, 1 k-point, 2,018 empty bands, 150 eV screening cutoff): 49 s on 16 vCPUs (AMD EPYC).", "Our DFT code, DD-RSH-CAM single point (32 atoms, 3×3×3 k-mesh): 2.2 min on 16 vCPUs (Intel Xeon).", "Our DFT code, DD-RSH-CAM's screened stand-in single point with band energies (32 atoms, 3×3×3 k-mesh, bands at 1 k-point): 3.4 min on 16 vCPUs (Intel Xeon).", "Our DFT code, r²SCAN single point (32 atoms, 3×3×3 k-mesh): 19 s on 4 vCPUs (Intel Xeon).", "Our DFT code, HSE06 single point with band energies (32 atoms, 3×3×3 k-mesh, bands at 1 k-point): 2.6 min on 16 vCPUs (AMD EPYC).", "Our DFT code, r²SCAN single point with band energies (32 atoms, 54 k-points, bands at 4 k-points): 10 s on 16 vCPUs (AMD EPYC).", "Our DFT code, r²SCAN DFPT Γ-point phonons, permittivity and Born charges with their ground state (32 atoms, 3×3×3 k-mesh, further k-points of its own for the field's response): 58 s on 16 vCPUs (AMD EPYC).", "pydefect, finite-size charge corrections, 12 runs: 2 to 3 s each on 4 vCPUs (AMD EPYC), summing to 32 s.", "Its runs, timed or not, include those on the perfect crystal, and the semilocal search for the defect's structures."]}}